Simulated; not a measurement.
{"formula": "NaLuTe2", "space_group": "R-3m", "property": "spin–orbit splittings at the band edges", "method": {"name": "r²SCAN with spin–orbit coupling", "program": "dft", "known_error": "In our tests on 11 semiconductors with no atom heavier than tellurium, r²SCAN's split-off energies were typically 5% under the measured ones (in Carrier and Wei, arXiv:cond-mat/0403409), while its gaps are usually too narrow, and its spin splittings have had only one test against measurement (Sakano et al., arXiv:1205.3005)."}, "notes": ["The bands, and so the gap, were made self-consistent with spin–orbit coupling, with no atom moved.", "The crystal has an inversion, which with time reversal keeps every level twofold, so no band's spins are split.", "Coordinates of k are in the reciprocal axes of the conventional cell.", "The remaining notes are on the crystal's structure and ground state.", "The gap in r²SCAN+rVV10 is typically 20 to 30% too narrow, by our tests.", "With spin–orbit coupling a gap in r²SCAN+rVV10 is usually too narrow, so it needn't be nearer the real one than the gap without."], "caution": "Some of these results are doubtful; see the notes after them.", "structure": {"cell": {"a": 4.321, "c": 22.287}, "sites": [["Na", "3a", 0, 0, 0], ["Lu", "3b", 0, 0, 0.5], ["Te", "6c", 0, 0, 0.2435]], "relaxed_in": "r²SCAN+rVV10", "starting_structure": "a calculated one, made by putting other elements into a structure from the Materials Project or the Crystallography Open Database and relaxing it with the learned potential PET-OMat"}, "values": {"r²SCAN_gap_without_the_coupling_eV": 1.55, "r²SCAN_gap_with_the_coupling_eV": 1.24, "valence_top_at": "Γ", "conduction_bottom_at": "zone-boundary point k = (0, 0.5, 1)", "valence_spin_splitting_meV": 0, "valence_spin_splitting_coefficient_α_eV_Å": 0, "conduction_spin_splitting_meV": 0, "conduction_spin_splitting_coefficient_α_eV_Å": 0}, "ground_state": {"method": "r²SCAN+rVV10", "program": "dft", "energy_above_hull_meV_per_atom": 0, "magnetic_order": "none"}, "notes_on_the_results": {"notes": ["Without the coupling, the valence edge at Γ has three levels within 316 meV. With it, the second pair of levels there lies 208 meV lower than the first, and the third 1.08 eV lower. The closest fit to one threefold level has a split-off energy of 941 meV. That doesn't count as a value, since levels so far apart may be unrelated, and fit by chance.", "Without the coupling, the conduction edge isn't a threefold level that lies clear of the other bands, so it gets no split-off energy."]}, "run_times": {"this_property": ["r²SCAN single point, 2 runs (4 atoms): 5 s (81 k-points) and 5 s (392 k-points) on 4 vCPUs (Intel Xeon).", "r²SCAN single point with band energies, 2 runs (4 atoms, 81 k-points): 3 s (bands at 9 k-points) and 8 s (bands at 68 k-points) on 4 vCPUs.", "r²SCAN+SOC single point with band energies (4 atoms, 81 k-points, with a search for the band edges over many further k-points): 5 s on 16 vCPUs (Intel Xeon).", "Together these used 2.7 vCPU-minutes."]}}